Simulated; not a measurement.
{"formula": "BaMg4Mn6O15", "space_group": "Im-3m", "property": "phonon spectrum", "method": {"name": "harmonic phonons by finite displacements in r²SCAN+U", "program": "The DFT code for the forces and phonopy 4.13 for the interpolation, with our own scripts for the force constants and sums", "known_error": "In our tests on crystals that r²SCAN makes magnetic metals, the highest optical frequency at Γ, without any longitudinal shift, was typically 4% from the measured one and at worst 19% (12 crystals), but it gave a stable ferromagnet (hcp Co) a large imaginary mode in two programs."}, "notes": ["The force constants are from frozen waves at 4 distinct wavevectors, on a superlattice that is at least 14 Å across.", "Its magnetic state has less symmetry than its space group, as has any distortion that comes with it, which can split modes, and where it makes two kinds of one named point, the softer is listed.", "The electrons are smeared by 0.15 eV, which weakens any anomaly that comes from the Fermi surface.", "The sums over the modes are given whether or not the crystal survives to each temperature, and leave out anharmonicity, thermal expansion, the electrons' part and the spins' part.", "The k-points can move a metal's low modes far: in our tests a denser mesh raised one by half in one metal, and made a large imaginary one real in another.", "An instability that the Fermi surface causes between the calculated wavevectors could be missed, as could a weak one to a uniform strain.", "The Debye temperature is that of a Debye spectrum with the same mean frequency, and can lie far from the usual one, which rests on the sound waves.", "The dispersion's lines are in the reciprocal axes of the conventional cell, and run from Γ up to the wave that doubles the primitive cell. A point with * is interpolated, which is least sure for the lowest branches, and can make a real mode imaginary. The moments make some equivalent directions unlike. Each line is only one of those, and its indices don't say which.", "The remaining notes are on the crystal's structure and ground state.", "r²SCAN+U can choose the wrong magnetic order, or give one to a crystal that really has none."], "caution": "Some of these results are doubtful; see the notes after them.", "structure": {"cell": {"a": 8.273}, "sites": [["Ba", "2a", 0, 0, 0], ["Mg", "8c", 0.25, 0.25, 0.25], ["Mn", "12d", 0.25, 0, 0.5], ["O", "6b", 0, 0.5, 0.5], ["O", "24h", 0, 0.266, 0.266]], "relaxed_in": "r²SCAN+U (U = 1.7 eV on Mn)", "starting_structure": "a guess, made by putting other elements into another crystal's structure, and relaxing or resizing it with learned potentials"}, "values": {"has_imaginary_modes": false, "highest_frequency_cm-1": 655, "optical_frequencies_at_gamma_cm-1": [28, 28, 28, 77, 77, 82, 165, 215, 215, 215, 222, 226, 226, 226, 249, 249, 249, 260, 260, 260, 280, 280, 280, 293, 293, 293, 310, 310, 324, 324, 364, 383, 383, 383, 384, 384, 384, 408, 408, 424, 424, 424, 426, 426, 426, 432, 463, 463, 463, 465, 465, 465, 495, 495, 495, 502, 502, 502, 528, 528, 532, 532, 532, 535, 535, 535, 536, 536, 546, 557, 557, 557, 595, 595, 595], "frequencies_at_zone_boundary_cm-1": {"N": [28, 41, 58, 81, 89, 103, 125, 158, 179, 180, 188, 196, 214, 224, 235, 239, 245, 247, 251, 252, 264, 274, 277, 282, 288, 295, 296, 321, 324, 342, 343, 350, 359, 361, 361, 364, 364, 366, 369, 376, 388, 400, 416, 417, 426, 426, 428, 435, 448, 449, 454, 470, 480, 480, 481, 483, 484, 484, 494, 497, 498, 500, 505, 514, 518, 525, 527, 528, 529, 532, 542, 552, 552, 559, 578, 596, 616, 629], "H": [55, 55, 55, 90, 90, 90, 133, 133, 133, 166, 166, 166, 185, 185, 185, 224, 224, 224, 225, 225, 275, 275, 275, 282, 299, 299, 299, 305, 305, 305, 350, 350, 350, 360, 360, 360, 361, 361, 373, 389, 390, 390, 403, 403, 439, 439, 439, 443, 443, 481, 481, 481, 483, 483, 483, 485, 489, 489, 489, 503, 503, 506, 506, 506, 526, 526, 526, 552, 552, 552, 562, 562, 562, 570, 573, 573, 573, 594]}, "dispersion_cm-1": {"(ζ, 0, 0)": {"ζ = 0": [0, 0, 0, 28, 28, 28, 77, 77, 82, 165, 215, 215, 215, 222, 226, 226, 226, 249, 249, 249, 260, 260, 260, 280, 280, 280, 293, 293, 293, 310, 310, 324, 324, 363, 383, 383, 383, 384, 384, 384, 408, 408, 424, 424, 424, 426, 426, 426, 432, 463, 463, 463, 465, 465, 465, 495, 495, 495, 502, 502, 502, 528, 528, 532, 532, 532, 535, 535, 535, 536, 536, 546, 557, 557, 557, 595, 595, 595], "ζ = 1/2*": [41, 42, 47, 85, 85, 92, 92, 129, 146, 182, 182, 200, 203, 208, 209, 230, 235, 256, 257, 258, 267, 269, 270, 277, 277, 292, 292, 296, 300, 338, 339, 348, 354, 366, 367, 367, 368, 368, 382, 388, 388, 401, 401, 414, 426, 428, 443, 443, 450, 451, 452, 471, 472, 476, 476, 491, 494, 496, 496, 496, 497, 502, 502, 511, 528, 529, 533, 539, 542, 542, 544, 544, 550, 551, 596, 599, 599, 601], "ζ = 1": [55, 55, 55, 90, 90, 90, 133, 133, 133, 166, 166, 166, 185, 185, 185, 224, 224, 224, 225, 225, 275, 275, 275, 282, 299, 299, 299, 305, 305, 305, 350, 350, 350, 360, 360, 360, 361, 361, 373, 389, 390, 390, 403, 403, 439, 439, 439, 443, 443, 481, 481, 481, 483, 483, 483, 485, 489, 489, 489, 503, 503, 506, 506, 506, 526, 526, 526, 552, 552, 552, 562, 562, 562, 570, 573, 573, 573, 594]}, "(ζ, ζ, 0)": {"ζ = 0": [0, 0, 0, 28, 28, 28, 77, 77, 82, 165, 215, 215, 215, 222, 226, 226, 226, 249, 249, 249, 260, 260, 260, 280, 280, 280, 293, 293, 293, 310, 310, 324, 324, 363, 383, 383, 383, 384, 384, 384, 408, 408, 424, 424, 424, 426, 426, 426, 432, 463, 463, 463, 465, 465, 465, 495, 495, 495, 502, 502, 502, 528, 528, 532, 532, 532, 535, 535, 535, 536, 536, 546, 557, 557, 557, 595, 595, 595], "ζ = 1/4*": [26, 34, 45, 54, 67, 86, 107, 120, 183, 185, 191, 209, 210, 222, 230, 236, 236, 250, 255, 256, 257, 261, 267, 268, 280, 283, 290, 290, 296, 315, 319, 341, 345, 364, 371, 371, 377, 383, 386, 395, 400, 407, 415, 424, 429, 430, 434, 436, 439, 445, 454, 455, 468, 468, 469, 492, 494, 495, 501, 501, 507, 508, 513, 516, 525, 528, 530, 530, 534, 539, 542, 549, 550, 558, 575, 596, 607, 611], "ζ = 1/2": [28, 41, 58, 81, 92, 103, 125, 158, 179, 180, 188, 196, 214, 224, 235, 239, 245, 247, 251, 252, 264, 274, 277, 282, 288, 295, 296, 322, 324, 342, 343, 350, 359, 361, 361, 364, 364, 366, 369, 376, 388, 399, 416, 417, 426, 426, 428, 435, 448, 449, 454, 470, 480, 481, 481, 483, 484, 484, 494, 497, 498, 500, 505, 514, 518, 525, 527, 528, 529, 533, 542, 552, 552, 559, 578, 596, 616, 629]}, "(ζ, ζ, ζ)": {"ζ = 0": [0, 0, 0, 28, 28, 28, 77, 77, 82, 165, 215, 215, 215, 222, 226, 226, 226, 249, 249, 249, 260, 260, 260, 280, 280, 280, 293, 293, 293, 310, 310, 324, 324, 363, 383, 383, 383, 384, 384, 384, 408, 408, 424, 424, 424, 426, 426, 426, 432, 463, 463, 463, 465, 465, 465, 495, 495, 495, 502, 502, 502, 528, 528, 532, 532, 532, 535, 535, 535, 536, 536, 546, 557, 557, 557, 595, 595, 595], "ζ = 1/2*": [43, 43, 43, 112, 113, 113, 135, 135, 196, 196, 197, 228, 229, 229, 231, 244, 244, 245, 263, 264, 264, 276, 303, 307, 307, 316, 316, 317, 341, 341, 341, 349, 349, 349, 355, 355, 356, 356, 356, 356, 381, 381, 423, 424, 424, 435, 435, 435, 445, 445, 445, 481, 485, 485, 485, 485, 485, 494, 494, 494, 497, 497, 497, 503, 503, 503, 509, 509, 531, 551, 551, 551, 551, 551, 596, 596, 596, 655], "ζ = 1": [55, 55, 55, 90, 90, 90, 133, 133, 133, 166, 166, 166, 185, 185, 185, 224, 224, 224, 225, 225, 275, 275, 275, 282, 299, 299, 299, 305, 305, 305, 350, 350, 350, 360, 360, 360, 361, 361, 373, 389, 390, 390, 403, 403, 439, 439, 439, 443, 443, 481, 481, 481, 483, 483, 483, 485, 489, 489, 489, 503, 503, 506, 506, 506, 526, 526, 526, 552, 552, 552, 562, 562, 562, 570, 573, 573, 573, 594]}}, "density_of_states": {"bin_width_cm-1": 40, "percent_of_modes": [2, 3, 3, 2, 5, 6, 10, 7, 6, 10, 8, 8, 14, 12, 3, 2, 0]}, "mean_frequency_cm-1": 368, "mean_frequency_by_element_cm-1": {"Ba": 47, "Mg": 342, "Mn": 307, "O": 420}, "debye_temperature_of_the_mean_frequency_K": 705, "widest_gap_cm-1": 0, "zero_point_energy_meV_per_atom": 68.4, "vibrational_free_energy_meV_per_atom": {"50 K": 68, "100 K": 67, "200 K": 59, "298 K": 45, "600 K": -35, "1000 K": -196}, "vibrational_entropy_J_per_K_mol_atoms": {"50 K": 1.3, "100 K": 3.8, "200 K": 10.7, "298 K": 17.4, "600 K": 32.4, "1000 K": 44.5}, "isochoric_heat_capacity_J_per_K_mol_atoms": {"50 K": 2.0, "100 K": 6.0, "200 K": 14.4, "298 K": 18.9, "600 K": 23.2, "1000 K": 24.3}, "isochoric_specific_heat_at_298_K_J_per_g_K": 0.612, "mean_on_site_force_constant_N_per_m": {"Ba": 31, "Mg": 182, "Mn": 370, "O": 182}, "rms_displacement_along_one_axis_at_298_K_Å": {"Ba": 0.18, "Mg": 0.072, "Mn": 0.06, "O": 0.08}, "rms_displacement_along_one_axis_at_0_K_Å": {"Ba": 0.055, "Mg": 0.048, "Mn": 0.036, "O": 0.055}}, "ground_state": {"method": "r²SCAN+U", "program": "dft", "energy_above_hull_meV_per_atom": 2, "magnetic_order": "ferromagnetic"}, "notes_on_the_results": {"notes": ["The zone's boundary is listed only where a wave doubles the cell. The softest mode there has 97% of its kinetic energy on Ba, and moves the atoms mostly across the wavevector. Ba moves furthest.", "The spectrum has no gap wider than 6 cm⁻¹.", "It's calculated as a metal, without LO–TO splitting, so if the real crystal has a gap, the top of each band of modes may be too low.", "The forces are those of its calculated ferromagnetic order at 0 K.", "The remaining notes are on the crystal's structure and ground state.", "The crystal's relaxation began in space group R32 with 26 atoms in the primitive cell, and ended within 0.03 Å of the higher symmetry of space group Im-3m.", "The crystal comes out as a metal with its U, which suits insulators: a U favours moments, and an order of charges or orbitals that would open a gap can be missed."]}, "run_times": {"this_property": ["r²SCAN+U single point, 132 runs (spin-polarised): from 48 s (26 atoms, 160 k-points) to 6.8 min (52 atoms, 80 k-points) on 16 vCPUs, summing to 7.0 h.", "phonopy, phonon spectrum and thermal properties from given force constants (26 atoms): 3 s on 4 vCPUs (AMD EPYC).", "phonopy, phonon density of states from given force constants (26 atoms): 2 s on 4 vCPUs (AMD EPYC).", "phonopy, phonon dispersion from given force constants (26 atoms): 2 s on 4 vCPUs (AMD EPYC).", "Together these used 112 vCPU-hours."]}}